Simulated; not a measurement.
{"formula": "TmScO2Se", "space_group": "P2_1/m", "property": "electric field gradients and quadrupole couplings", "method": {"name": "r²SCAN", "program": "our DFT code", "known_error": "In our tests on 74 crystals, 83 quadrupole couplings of various elements lay typically 10% from the measured ones, and within 25% four times in five, though small ones can be far off."}, "notes": ["The gradients are for atoms at rest. Vzz is the tensor's principal value of largest size. A coupling is the size of eQVzz/h, for the isotope's tabulated quadrupole moment Q (Stone, IAEA, INDC(NDS)-0833, 2021). A site's number counts its element's sites in the structure's order.", "Any hyperfine field from the 4f moments of Tm is left out.", "The remaining notes are on the crystal's structure and ground state.", "Tm is calculated as trivalent, with its 4f electrons held in the core, so their moment and levels are left out. Its PAW file is pslibrary's, regenerated with an added f projector that was set by agreement with VASP.", "Tm's empty 4f level may really lie below the conduction band, and narrow the gap.", "The gap in r²SCAN is usually too narrow, unless a real 4f level lies inside it."], "values": {"sites": {"Tm": {"Vzz_1e21_V_per_m2": null}, "Sc": {"Vzz_1e21_V_per_m2": 3.95, "asymmetry": 0.56, "Vzz_axis": "along a", "isotope": "45Sc", "quadrupole_coupling_size_MHz": 21.0, "highest_NQR_line_MHz": 4.35}, "O1": {"Vzz_1e21_V_per_m2": -0.86, "asymmetry": 0.8, "isotope": "17O", "quadrupole_coupling_size_MHz": 0.533, "highest_NQR_line_MHz": 0.146}, "O2": {"Vzz_1e21_V_per_m2": 1.24, "asymmetry": 0.39, "isotope": "17O", "quadrupole_coupling_size_MHz": 0.768, "highest_NQR_line_MHz": 0.224}, "Se": {"Vzz_1e21_V_per_m2": 4.27, "asymmetry": 0.71}}}, "structure": {"cell": {"a": 6.27, "b": 3.886, "c": 7.23, "beta": 109.51}, "sites": [["Tm", "2e", 0.1843, 0.25, 0.4306], ["Sc", "2e", 0.1609, 0.25, 0.9231], ["O", "2e", 0.9744, 0.25, 0.1089], ["O", "2e", 0.983, 0.25, 0.6294], ["Se", "2e", 0.5364, 0.25, 0.2563]], "relaxed_in": "r²SCAN", "starting_structure": "a calculated one from the Alexandria database"}, "ground_state": {"method": "r²SCAN", "program": "our DFT code", "energy_above_hull_meV_per_atom": 0, "magnetic_order_without_4f_moments": "none"}, "notes_on_the_results": {"notes": ["In 10²¹ V/m², Vzz comes out as +11.8 (asymmetry 0.35) at Tm. That isn't given as a value, since the 4f electrons are frozen as a round shell, which leaves out their own gradient."]}, "run_times": {"this_property": ["Our DFT code, r²SCAN single point with electric field gradients (10 atoms, 240 k-points): 14 s on 4 vCPUs (Intel Xeon)."]}}